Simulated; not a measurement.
{"formula": "TlAg2TcCl8", "space_group": "P-1", "property": "band gap", "method": {"name": "HSE06, without phonons or spin–orbit coupling", "program": "dft", "known_error": "In our one test on a magnet of a 4d or 5d metal HSE06's gap was about 2 eV wider than the measured one, and in 44 magnetic insulators of 3d metals it missed by 0.7 eV on average."}, "notes": ["Whether the gap is direct is judged in the zone of the magnetic cell, which is twice as large as the crystal's primitive cell and folds its bands.", "Spin–orbit coupling, which is left out, may change this gap.", "The remaining notes are on the crystal's structure and ground state.", "r²SCAN+rVV10 can choose the wrong magnetic order, or give one to a crystal that really has none."], "caution": "The crystal's structure or ground state is in some doubt; see the notes after the results.", "values": {"band_gap_eV": 0.69, "gap_type": "indirect", "least_direct_gap_eV": 0.85, "band_gap_with_spin_orbit_eV": null}, "structure": {"cell": {"a": 6.454, "b": 6.109, "c": 8.106, "alpha": 67.64, "beta": 88.03, "gamma": 78.59}, "sites": [["Tl", "1a", 0, 0, 0], ["Ag", "2i", 0.4747, 0.2418, 0.2171], ["Tc", "1b", 0, 0, 0.5], ["Cl", "2i", 0.0485, 0.2893, 0.2149], ["Cl", "2i", 0.1331, 0.2176, 0.642], ["Cl", "2i", 0.3442, 0.7845, 0.4977], ["Cl", "2i", 0.4026, 0.734, 0.0868]], "relaxed_in": "r²SCAN+rVV10", "starting_structure": "a calculated one from the Alexandria database"}, "ground_state": {"method": "r²SCAN+rVV10", "program": "dft", "energy_above_hull_meV_per_atom": 60, "band_gap_eV": 0.14, "band_gap_with_spin_orbit_eV": 0.13, "magnetic_order": "antiferromagnetic"}, "notes_on_the_results": {"notes": ["HSE06 with spin–orbit coupling isn't set up here for magnets. The change that the coupling makes in r²SCAN+rVV10 would leave a gap of 0.68 eV, but what it does to this partly filled shell there needn't hold in HSE06.", "The remaining notes are on the crystal's structure and ground state.", "The crystal's relaxation moved far from the starting structure."]}, "run_times": {"this_property": ["HSE06 single point with band energies, 3 runs (24 atoms, 18 k-points, bands at 7 k-points, spin-polarised): 74 to 81 s each on 32 vCPUs (Intel Xeon), summing to 3.8 min.", "PBEsol+U single point, 6 runs (24 atoms, 6 k-points, spin-polarised): 18 to 25 s each on 4 vCPUs (Intel Xeon), summing to 2.3 min.", "PBEsol+U search for the lowest filling of the orbitals (24 atoms, 6 k-points, spin-polarised, light settings): 62 s on 4 vCPUs (Intel Xeon).", "Together these used 2.3 vCPU-hours."]}}